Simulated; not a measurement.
{"formula": "Sr6FeIr2O12", "space_group": "C2/m", "property": "magnetic ground state among collinear orders", "method": {"name": "r²SCAN+U (U = 2.5 eV on Fe)", "program": "The DFT code, and the DFT code for spin–orbit coupling, in r²SCAN's locally collinear form", "known_error": "On oxides and halides with a U in our tests, it told rightly whether a magnet has a net moment or is an antiferromagnet in 158 of 184, missed measured ordered moments by 0.3 μB on average, and gave an order to 10 of 11 that really have none."}, "notes": ["The moments are spins alone, and a site's is that within a sphere whose radius is about 0.4 of its atom's shortest bond. That holds only a third to three quarters of a 4d or 5d ion's spin.", "A label such as O1 counts that element's sites, in the structure's order.", "The values with spin–orbit coupling rest on a further run, with no atom moved and the spins started along c. All the others leave it out.", "The magnetic orders were compared without spin–orbit coupling, which is strong on Ir, and can change which is lowest."], "caution": "Some of these results are doubtful; see the notes after them.", "structure": {"cell": {"a": 16.604, "b": 5.529, "c": 6.891, "beta": 113.67}, "sites": [["Sr", "4i", 0.1141, 0, 0.7075], ["Sr", "4i", 0.2112, 0, 0.292], ["Sr", "4i", 0.452, 0, 0.7115], ["Fe", "2a", 0, 0, 0], ["Ir", "4i", 0.3325, 0, 1], ["O", "4e", 0.25, 0.25, 0], ["O", "4i", 0.0537, 0, 0.3226], ["O", "4i", 0.2807, 0, 0.6768], ["O", "4i", 0.3884, 0, 0.322], ["O", "8j", 0.0846, 0.2533, 0.0007]], "relaxed_in": "r²SCAN+U (U = 2.5 eV on Fe)", "starting_structure": "a guess, made by putting other elements into another crystal's structure, and relaxing or resizing it with learned potentials"}, "values": {"magnetic_order": "ferromagnetic", "kind_of_order_is_decided_in_this_method": false, "net_moment_μB_per_formula_unit": 8.0, "magnetisation_T": 0.32, "site_moments_μB": {"Fe": 3.92, "Ir": 0.71, "O1": 0.25, "O2": 0.14, "O3": 0.03, "O4": 0.04, "O5": 0.16}, "spin_polarisation_at_fermi_level_percent": -100, "whole_band_gap_of_the_insulating_spin_eV": 2.6, "with_spin_orbit": {"sizes_of_spin_moments_μB": {"Fe": 3.93, "Ir": 0.61, "O": {"from": 0.03, "to": 0.21}}, "net_spin_moment_μB_per_formula_unit": 7.52}, "without_it_on_the_same_k_points": {"sizes_of_spin_moments_μB": {"Fe": 3.93, "Ir": 0.71, "O": {"from": 0.03, "to": 0.25}}, "net_spin_moment_μB_per_formula_unit": 8.0}, "list_of_orders": [{"order": "spins opposed in none of the Ir–Ir pairs at 3.89 Å, none of the Fe–Ir pairs at 3.92 Å and all at 6.89 Å", "energy_meV_per_magnetic_atom": -0.2}, {"order": "parallel spins", "energy_meV_per_magnetic_atom": 0}, {"order": "spins opposed in none of the Ir–Ir pairs at 3.89 Å, half of the Fe–Ir pairs at 3.92 Å and half at 6.89 Å", "energy_meV_per_magnetic_atom": 5.2}, {"order": "Fe opposed to Ir (spins opposed in none of the Ir–Ir pairs at 3.89 Å, all of the Fe–Ir pairs at 3.92 Å and all at 6.89 Å)", "energy_meV_per_magnetic_atom": 14.3}]}, "ground_state": {"method": "r²SCAN+U", "program": "The DFT code, and the DFT code for spin–orbit coupling, in r²SCAN's locally collinear form", "energy_above_hull_meV_per_atom": 0}, "notes_on_the_results": {"notes": ["By their coarse meshes of k-points, the list's energies can be several meV off.", "The polarisation is averaged over about 0.1 eV, and is negative since it favours the minority spin.", "The magnetic order is undecided, since the lowest states are too close to rank with confidence. One of them has opposed spins and no net moment, and the values are for another. The pairs that O bridges at over 140° are Ir–O–Ir at 3.89 Å (180°); and Fe–O–Ir at 3.92 Å (180°).", "No state is clearly lower than this one, of those found from 16 collinear starts. The list's distances and energies, per Fe or Ir atom, are from rougher runs with fewer k-points, on the structure relaxed from parallel spins. With the full k-points, and relaxed only where that promised a gain, the best other state lies 0.3 meV per Fe or Ir atom lower. That is so slight that parallel spins are shown by convention. The list leaves out further states, from +14.6 up.", "The electrons with a U may settle in several states, and this is the lowest that a search found in this cell.", "It is a half-metal, with its gap in the majority spin.", "The crystal comes out as a metal with its U, which suits insulators: a U favours moments, and an order of charges or orbitals that would open a gap can be missed.", "That build's U acts on slightly different orbitals, and its runs started from the ground state's moments, but not from its filling of the orbitals. The spins' common axis was held where it started, and another may be lower in energy. Of the runs with and without the coupling, the DFT code warned, as it usually does for a metal with a U, that a state with another order of spins, orbitals or charges may be lower and have a gap.", "With spin–orbit coupling, Ir's spin density can point many ways within each atom, and r²SCAN has no unique form for that. The run with it takes the locally collinear form, which follows the spin's direction at each point. The gap and Ir's spin can depend strongly on that choice, and on the code. The projected form, which is the DFT code's default and takes only the spin along one axis, tends to give narrower gaps, and the multicollinear form wider ones. None is known to be the most accurate.", "The integral of the spin density's size, whatever its direction, is 7.70 μB per formula unit with the coupling and 8.16 without it."]}}